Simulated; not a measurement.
{"film": "amorphous In–Ga–Zn oxide (In:Ga:Zn = 1:3:6)", "defect": "an added O₂ molecule", "series": "O₂ molecules in amorphous In–Ga–Zn oxide (In:Ga:Zn = 1:3:6), from site to site", "method": "Plane-wave PAW DFT in our DFT code, at the one k-point (¼, ¼, ¼) and at the film's own fixed lattice. r²SCAN found the structures, with the middle of a smooth cutoff at 330 eV in the searches and then at 540 eV. HSE06, DD-PBE0 and HISS are single points at those structures, at 510 eV. DD-PBE0 has 1/ε∞ = 0.288 of exact exchange, by the film's calculated ε∞, and HISS is a double range-separated hybrid. An even number of electrons was relaxed without spin, and then tested for a lower magnetic state in r²SCAN, but not in the hybrids. \"HSE06, relaxed\" is no single point, but has each structure converged again in HSE06. At each charge DFT relaxed starting structures about the site. Where a first round of those gave a form of the wanted sort, with an even number of electrons, a learned potential proposed more. The lowest form of that sort was taken, which needn't be the lowest in the cell. Where hops were searched, it then settled, step by step, into any lower minimum that it reaches with its charge kept, either over less than 0.2 eV or, if that minimum is no hop away, by a way no higher than its lowest hop. The film wasn't annealed about it. The two added O stay bonded: as a molecule at 0, a superoxide at −1 and a peroxide at −2. Unlike other even forms, the molecule was relaxed with spin, as a triplet, and has to keep at least 1.4 of its spin of 2 on its own atoms. Two separate added O may lie lower, and so may the charge −4, as two oxide ions. The first starts lay within about 3.5 Å of the chosen O, and were followed wherever they relaxed to. No dispersion correction was added, which would lower a molecule's energy in the film. Its turning and rattling are treated as harmonic vibrations, which is crude in a wide void. A formation energy has the Fermi level at the same method's conduction edge, counts O from ½O₂ at rest, and has Kumagai and Oba's correction for a charge's images. A level (q/q′) is the Fermi level at which those charges' lowest forms tie. Unless they say otherwise, levels are counted from the same method's conduction edge in the perfect cell, with its atoms at rest, so a positive one is in the band. The valence edge is that cell's highest filled level, and a level under it means that the holes would rather be in the band. Two charges' forms may lie at different places, and what is calculated from both then includes the energy of that move. The edges are from a 2×2×2 mesh through Γ. Electrons that spread over more than a quarter of the atoms are the band's, and give no value. Atoms' charges and spins, lengths and harmonic wavenumbers are r²SCAN's, the last with all but the defect's own atoms held. A free energy adds the ideal gases, those atoms' modes and an O₂'s spin states, less the chosen O's three modes for each O of the film that those atoms include or replace, and no other change in the film's vibrations or edges. To see whether the glass itself had relaxed, each of r²SCAN's forms was undone and relaxed, which can miss a gain. A form one hop away wasn't, and may include one. It's the end of a hop that was recorded, and others may end lower. In, Ga and Zn count as bonded to O, F or N within 2.65, 2.35 and 2.5 Å, and to Cl within 0.35 more. Two anions are bonded within 2.1 Å, or 2.3 with Cl. A metal's count of O leaves out an added O₂. Its bond to O is broken or made if it passes that length by 0.15 Å on both sides. Coordinates are in Å from the middle of the defect's anions, or from the O that has most of a lone hole, as are a form's distances to the chosen site and to other forms. The film's change leaves out any atom that is added or taken out, with its bonds.", "film's_making": "The film is modelled by 8 cubic, periodic and stoichiometric cells of 154 atoms, with no surface and no hydrogen of their own. A learned potential cooled each from a melt, at 10 K/ps from 1,900 to 700 K, at no pressure. r²SCAN relaxed the cells to zero pressure, though a cube keeps a shear stress of about 1 GPa, and aged them: it put a vacancy (neutral, and +2) or a proton at each O, or a hydride beside each metal atom, relaxed, undid that and relaxed again, and kept any form that was over 0.04 eV lower with no O–O or metal–metal bond. A wider search can still find lower ones. A sputtered or ALD film isn't made so, and its structure may differ.", "known_errors": "At 30 sites of ten such defects in three compositions, r²SCAN's search was repeated with up to twice the starts and other random shakes. Of their 55 forms, 51 kept their energy within 0.05 eV. The other four differed by 0.3 to 0.5 eV (20 to 35% of r²SCAN's mean gap), two each way, so a search can miss a lower form. In cells four times as large, relaxed again in r²SCAN at the lower cutoff and with no new search, 55 formation energies moved by 0.13 eV, and 39 levels by 0.12 (root mean squares; both about 9% of that gap). Those of charged added O, of two holes and of two trapped electrons moved by up to 0.5. At the same structures, 16 r²SCAN levels differed in VASP by 0.04 eV, and 47 formation energies by 0.08 (root mean squares; 3 and 6% of that gap). From each method's conduction edge, 27 two-electron levels of added O, and of N, F or Cl in an O's place, lay on average 0.60 eV higher in r²SCAN than in the RPA with G₀W₀'s edge, and 0.42 higher in HSE06 (20 and 14% of G₀W₀'s gap). DD-PBE0's and HISS's differed from the RPA's by 2 and 4% of it (root mean squares).", "lab_check": "No energy or level of this defect in an amorphous film was compared with a measurement, so those and their trends with composition are unchecked. We found no sound measured energy of a peroxide of In, Ga or Zn. In crystals, the enthalpies of making Li₂O₂, SrO₂ and BaO₂ from their metals' oxides and O₂ were compared with measured ones, at 298 K and with r²SCAN's harmonic modes. HSE06's were too high by 0.29 eV for each added O (a root mean square; 49% of their size), which misses our bar of 0.2 eV, DD-PBE0's by 49%, HISS's by 41% and r²SCAN's by 27%. HSE06's changes between metals were off by 17% of the measured changes, within our bar of 50%. HSE06's gap of amorphous InGaZnO₄ is 21% under measured ones, and DD-PBE0's and HISS's are 8 to 9% over.", "cell": {"atoms": "In7 Ga21 Zn42 O84", "side_Å": 12.43, "film's_density_g/cm³": 5.44}, "site": "cell 6, site 107, an O that was chosen beside its cell's widest void", "cell's_gap_eV": {"r²SCAN": 1.45, "HSE06": 2.62, "DD-PBE0": 3.69, "HISS": 3.51, "HSE06, relaxed": 2.67}, "calculated_static_permittivity_in_the_correction": 11.7, "charges": [{"charge": "0", "starting_structures": "28", "it_is": "a triplet O₂ molecule", "bonds": ["O–O at 1.211 Å"], "its_anions": [{"atom": "O", "its_metals_(and_how_many_O_each_has)": "Zn at 2.32 Å (4 O)", "Bader_charge_e": -0.15, "spin": 0.81}, {"atom": "O", "its_metals_(and_how_many_O_each_has)": "none", "Bader_charge_e": -0.01, "spin": 0.96}], "from_the_chosen_site_Å": 2.39, "film's_change": {"furthest_move": "Zn by 0.17 Å"}, "atoms_within_3.5_Å_xyz": "O -0.60 0.00 -0.06; O 0.60 0.00 0.06; O 0.10 -2.51 0.34; Zn -1.75 -1.96 -0.58; O 0.63 -0.24 -2.63; Zn -1.02 2.24 -1.26; O 0.48 1.44 2.33; O 0.90 2.31 -1.40; O -2.00 2.02 0.66; Ga 1.88 1.08 -2.31; Zn 1.75 0.00 2.64; O 2.89 -0.63 1.16; Ga -1.33 1.67 2.41; Zn -1.31 0.11 -3.13; O -1.86 -1.59 -2.44; O -2.48 1.30 -2.07", "its_own_atoms'_wavenumbers_cm⁻¹": [1516, 271, 210, 174, 128, 117], "formation_energy_eV": {"r²SCAN": 0.63, "HSE06": 1.1, "DD-PBE0": 1.07, "HISS": 1.0, "HSE06, relaxed": 1.08}, "to_add_for_a_free_energy_eV": {"against": "0.2 bar of O₂", "100 °C": 0.65, "250 °C": 0.89}}, {"charge": "−1", "starting_structures": "14, of which 1 shared their charge with a band, or had another spin on the molecule", "it_is": "a superoxide ion", "bonds": ["O–O at 1.331 Å"], "its_anions": [{"atom": "O", "its_metals_(and_how_many_O_each_has)": "Ga at 2.06 Å (4 O), Zn at 2.27 Å (4 O)", "Bader_charge_e": -0.46, "spin": 0.38}, {"atom": "O", "its_metals_(and_how_many_O_each_has)": "Zn at 2.05 Å (4 O)", "Bader_charge_e": -0.33, "spin": 0.52}], "from_the_chosen_site_Å": 2.49, "film's_change": {"furthest_move": "Zn by 0.31 Å"}, "its_own_atoms'_wavenumbers_cm⁻¹": [1144, 470, 353, 278, 227, 173], "highest_filled_Kohn–Sham_level,_where_it's_over_the_valence_edge_and_lies_at_the_defect,_from_the_conduction_edge_eV": {"r²SCAN": -1.06, "HSE06": -2.31, "DD-PBE0": -3.4, "HSE06, relaxed": -2.25}, "formation_energy_eV": {"r²SCAN": -0.23, "HSE06": -0.08, "DD-PBE0": -0.58, "HISS": -0.71, "HSE06, relaxed": -0.12}, "of_which_the_images'_correction_in_r²SCAN_eV": 0.12, "to_add_for_a_free_energy_eV": {"against": "0.2 bar of O₂", "100 °C": 0.73}}, {"charge": "−2", "starting_structures": "40", "it_is": "a peroxide ion", "bonds": ["O–O at 1.507 Å"], "its_anions": [{"atom": "O", "its_metals_(and_how_many_O_each_has)": "Zn at 1.93 Å (3 O), Zn at 2.20 Å (4 O), Zn at 2.44 Å (3 O)", "Bader_charge_e": -0.71}, {"atom": "O", "its_metals_(and_how_many_O_each_has)": "Ga at 2.02 Å (4 O), Zn at 2.17 Å (3 O), Zn at 2.19 Å (3 O)", "Bader_charge_e": -0.74}], "from_the_chosen_site_Å": 2.5, "film's_change": {"furthest_move": "Zn by 1.41 Å", "move_over_0.5_Å": "3 Zn and 1 Ga", "bonds_broken": "1 Ga–O and 5 Zn–O", "bonds_made": "1 Ga–O and 2 Zn–O"}, "its_own_atoms'_wavenumbers_cm⁻¹": [831, 505, 438, 318, 251, 236], "highest_filled_Kohn–Sham_level,_where_it's_over_the_valence_edge_and_lies_at_the_defect,_from_the_conduction_edge_eV": {"r²SCAN": -0.89, "HSE06, relaxed": -2.04}, "formation_energy_eV": {"r²SCAN": -0.77, "HSE06": -0.79, "DD-PBE0": -1.73, "HISS": -1.83, "HSE06, relaxed": -0.85}, "of_which_the_images'_correction_in_r²SCAN_eV": 0.37, "to_add_for_a_free_energy_eV": {"against": "0.2 bar of O₂", "100 °C": 0.76}}], "between_the_charges'_forms_in_r²SCAN_Å": {"0 and −1": 1.4, "0 and −2": 1.0, "−1 and −2": 0.6}, "levels_from_the_conduction_edge_eV": {"(0/−2)": {"r²SCAN": -0.7, "HSE06": -0.95, "DD-PBE0": -1.4, "HISS": -1.41, "HSE06, relaxed": -0.96}, "(0/−1)": {"r²SCAN": -0.86, "HSE06": -1.17, "DD-PBE0": -1.65, "HISS": -1.71, "HSE06, relaxed": -1.19}, "(−1/−2)": {"r²SCAN": -0.54, "HSE06": -0.72, "DD-PBE0": -1.15, "HISS": -1.12, "HSE06, relaxed": -0.74}}, "correlation_energy_U,_the_second_electron's_level_less_the_first's_eV": {"r²SCAN": 0.32, "HSE06": 0.46, "DD-PBE0": 0.5, "HISS": 0.59, "HSE06, relaxed": 0.45}, "stablest_of_these_charges_at_the_conduction_edge,_before_any_hop": {"r²SCAN": "−2", "HSE06": "−2", "DD-PBE0": "−2", "HISS": "−2", "HSE06, relaxed": "−2"}, "those_methods_agree_on_it": true, "notes": ["At charge −2, the film doesn't go back once the defect is undone, but in r²SCAN stays 0.27 eV over where it began."], "note_on_the_runs": "A run of rough relaxations has up to four, with the time of all and the steps of the longest.", "run_times": ["rough r²SCAN relaxations of a search, in our DFT code, 8 runs (154 to 156 atoms): 48 to 2,086 s each on 8 vCPUs (AMD EPYC, AMD EPYC 9755, Intel Xeon).", "rough r²SCAN relaxations of a search, in our DFT code, 27 runs (154 to 156 atoms): 75 to 1,350 s each on 4 vCPUs (AMD EPYC, Intel Xeon).", "relaxations with a learned potential, and not DFT, 2 runs (156 atoms): 6 to 7 s each on one shared H100.", "r²SCAN relaxation and single point, in our DFT code (156 atoms): 583 s on 16 vCPUs (Intel Xeon).", "single points in HSE06, DD-PBE0, HISS, with the search for lower states, in our DFT code, 3 runs (156 atoms): 55 to 188 s each on one H100.", "HSE06 relaxation and single point, in our DFT code, 3 runs (156 atoms): 34 to 58 s each on one H100.", "r²SCAN force constants by finite differences, in our DFT code, 4 runs (154 to 156 atoms): 260 to 1,162 s each on 8 vCPUs (AMD EPYC 9755).", "r²SCAN relaxation and single point, in our DFT code, 4 runs (154 to 156 atoms): 198 to 695 s each on 8 vCPUs (AMD EPYC, AMD EPYC 9755).", "the molecule O₂ in each method, in our DFT code (2 atoms): 270 s on 8 vCPUs (AMD EPYC).", "single points in HSE06, DD-PBE0, HISS, with the search for lower states, in our DFT code (154 atoms): 46 s on one H200.", "HSE06 relaxation and single point, in our DFT code (154 atoms): 23 s on one H200.", "single points in r²SCAN, HSE06, DD-PBE0, HISS, with the search for lower states, in our DFT code (154 atoms): 112 s on one H200.", "single points in HSE06, with the search for lower states, in our DFT code (154 atoms): 38 s on one H200."]}